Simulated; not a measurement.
{"formula": "Ti8CoSb2", "space_group": "C2/m", "property": "altermagnetism and spin splitting", "method": {"name": "r²SCAN", "program": "dft", "known_error": "Its classing of a given order agreed with a second analysis for all 137 antiferromagnets in our tests, so it is as sure as the calculated order and structure."}, "notes": ["These values belong to the calculated collinear order, which may well not be the real one, and another order would have others.", "The values leave out spin–orbit coupling.", "The remaining notes are on the crystal's structure and ground state.", "r²SCAN puts the magnetic metals Cr, Fe and Co too low in energy beside many of their compounds, so one that has been made can seem unstable, most of all where that element is among its competing phases.", "r²SCAN can give a metal moments that are too large, or that the real one lacks, and can choose the wrong order."], "structure": {"cell": {"a": 15.078, "b": 4.661, "c": 5.319, "beta": 91.75}, "sites": [["Ti", "4i", 0.0817, 0, 0.5747], ["Ti", "4i", 0.1572, 0, 0.1123], ["Ti", "4i", 0.2672, 0, 0.6548], ["Ti", "4i", 0.4568, 0, 0.7318], ["Co", "2a", 0, 0, 0], ["Sb", "4i", 0.3478, 0, 0.1881]], "relaxed_in": "r²SCAN", "starting_structure": "a calculated one from the Alexandria database"}, "values": {"is_altermagnet": false, "largest_spin_moment_within_a_sphere_μB": 1.49}, "ground_state": {"method": "r²SCAN", "program": "dft", "energy_above_hull_meV_per_atom": 95, "magnetic_order": "antiferromagnetic"}, "notes_on_the_results": {"notes": ["In the calculated order, spins are parallel out to 4.66 Å, and opposed in all of the Co–Co pairs at 5.32 Å and in all at 7.07 Å. The real crystal's pattern can be another.", "It isn't an altermagnet, since a translation takes one spin's atoms to the other's, which makes the two spins' bands the same at every k-point. None of the orders that were searched is one."]}}